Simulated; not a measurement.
{"formula": "KLaTe2", "space_group": "R-3m", "property": "point defect", "of": {"defect": "K on La's site"}, "method": {"name": "HSE06 supercell at one k-point, with the atoms held where r²SCAN+rVV10 left them after a search in PBEsol, and corrected for its size", "program": "VASP 6.6.1, with our DFT code for the band gap and the permittivities, and pydefect 0.10.1 for the correction", "known_error": "This sort of defect wasn't checked systematically, but donors' levels deeper than 0.1 eV were 0.3 eV from measured ones on average, and anion vacancies' 0.5 eV; it binds localised holes less deeply than our study in r²SCAN, by up to 2 eV in the widest gaps."}, "notes": ["Charges from +2 to −2 were calculated, in a supercell of 48 atoms whose images lie 12.7 Å apart. There, at one mean-value k-point, away from Γ, VASP relaxed 14 defect structures with PBEsol, and then, with r²SCAN+rVV10, the best at each charge that the defect held. A relaxation stops, often at its first step in the second functional, once it is predicted to gain under 4 meV more in the first or 8 meV in the second, and that gain is counted. One that runs out of steps may have up to 50 meV left. The size correction (after Kumagai and Oba) uses a static permittivity of 7.5 to 13.7 by axis.", "This K has no valence electron left to give once the defect's charge is −2, so at 0 the further holes are on the host's atoms. Only the nearest neighbours are listed, so longer bonds may be left out.", "The remaining notes are on the crystal's structure and ground state.", "The gap in r²SCAN+rVV10 is typically 20 to 30% too narrow, by our tests.", "With spin–orbit coupling a gap in r²SCAN+rVV10 is usually too narrow, so it needn't be nearer the real one than the gap without."], "caution": "Some of these results are doubtful; see the notes after them.", "structure": {"cell": {"a": 4.686, "c": 24.219}, "sites": [["K", "3a", 0, 0, 0], ["La", "3b", 0, 0, 0.5], ["Te", "6c", 0, 0, 0.2402]], "relaxed_in": "r²SCAN+rVV10", "starting_structure": "a measured one from the Crystallography Open Database"}, "values": {"host_band_gap_eV": 2.2, "stable_charges": null, "transition_levels": [{"charges": "0/-2", "above_valence_band_eV": null, "below_conduction_band_eV": null}]}, "ground_state": {"method": "r²SCAN+rVV10", "program": "our DFT code", "energy_above_hull_meV_per_atom": 0, "magnetic_order": "none"}, "notes_on_the_results": {"notes": ["VASP then ran HSE06 on four of the defect's structures and on the perfect cell, with the atoms held. Those are the states that were stable in r²SCAN or might become so, and the hybrid hasn't tested any other charge. The valence-band top is the perfect cell's highest level, moved by r²SCAN's step from its k-point to the true top, and the gap of 2.2 eV is HSE06's by our DFT code. These values leave out spin–orbit coupling, which narrows the ground state's gap by 0.25 eV.", "As the Fermi level rises through the gap, the defect's charge seems to go from 0 to −2. (0/−2) isn't settled: at a charge of −1, the study in r²SCAN, with self-interaction taken out, traps its hole, and the hybrid binds it less than that study does, and by under 0.6 eV if at all, on a structure from that study. Whatever that state's energy, the charges 0 and −2 cross 0.45 eV above the valence-band top and 1.75 eV below the conduction-band bottom. The charge of 0 may not be stable at all, since the state at a charge of −1 may lie lower. No positive state was found to be stable in the gap.", "Counting from the valence-band top, the study from r²SCAN+rVV10's energies, in the same gap, has (0/−1) not settled; (−1/−2) at 0.69 eV. That study's energy at a charge of −1 isn't plain r²SCAN's, whose self-interaction tends to spread a carrier. The trapped hole's energy is taken from its orbital, as calculated in the same structure without that carrier.", "At a charge of −2, it has 6 Te at 3.43 Å, where La had 6 Te at 3.24 Å. At a charge of 0, it has 6 Te at 3.23 to 3.47 Å, where La had 6 Te at 3.24 Å, and lies 0.6 Å off the site, and 2 Te atoms have moved 0.8 Å off their sites, and two Te have formed a bond of 2.85 Å.", "With self-interaction taken out, the study in r²SCAN traps a hole 0.69 eV from the valence-band top, at a charge of −1. Methods can differ by half an eV or more on such a carrier, even on one structure.", "Much of the conduction-band bottom lies on La, whose 4f levels r²SCAN+rVV10 misplaces, so the defect's levels are less sure than usual.", "These further numbers aren't settled. A state at a charge of −1 isn't counted, since a carrier is bound less than in r²SCAN with its self-interaction taken out. If it is counted, then by HSE06's own states, at 0, −1 and −2, the metastable (−1/−2) lies 0.36 eV above the valence-band top. The energy of so spread a hole depends on the cell. At its one k-point, the perfect crystal's highest filled level lies 0.16 eV below the valence-band top, and the hole gains up to 0.07 eV by exchange with itself."]}, "run_times": {"this_property": ["Our DFT code, r²SCAN single point, 2 runs (4 atoms): 5 s (64 k-points) and 7 s (256 k-points) on 4 vCPUs (AMD EPYC).", "Our DFT code, r²SCAN single point with band energies, 2 runs (4 atoms, 64 k-points): 5 s (bands at 13 k-points) and 7 s (bands at 48 k-points) on 4 vCPUs (AMD EPYC).", "Our DFT code, HSE06 single point with band energies (4 atoms, 64 k-points, bands at 1 k-point): 24 s on 16 vCPUs (AMD EPYC).", "Our DFT code, r²SCAN single point with band energies (4 atoms, 108 k-points, bands at 4 k-points): 6 s on 4 vCPUs (AMD EPYC).", "Our DFT code, r²SCAN DFPT Γ-point phonons, permittivity and Born charges with their ground state (4 atoms, 108 k-points, further k-points of its own for the field's response): 29 s on 4 vCPUs (AMD EPYC).", "pydefect, finite-size charge corrections, 22 runs: 2 to 5 s each on 4 vCPUs, summing to 59 s.", "Its runs, timed or not, include those on the perfect crystal, and the semilocal search for the defect's structures."]}}